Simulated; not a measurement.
{"formula": "Ca2PdPt3Ge4", "space_group": "P-4m2", "property": "Bader charges", "method": {"name": "r²SCAN, with Bader's analysis of the density", "program": "our DFT code", "known_error": "In our tests on over 100 crystals, our DFT code's and VASP's mean charges of an element differed by 0.01 e in the median, and by about 0.3 e at most, in perchlorates, where our DFT code's match a calculation with all the electrons."}, "notes": ["Sites are numbered by element in the order of the structure's list, and are given only where an element's atoms differ by 0.05 e or more.", "A Bader charge is not an oxidation state: in a salt it's usually smaller, and in an alloy it also counts how the atoms share the space.", "Our own script averages the atoms' charges, and gives any maximum of the density on a bond between two like atoms of a non-metal or metalloid to those atoms.", "Electrons between the atoms, as in an electride, count as an atom's unless the density has a maximum there.", "The values leave out spin–orbit coupling."], "values": {"mean_charges_e": {"Ca": 1.46, "Pd": -0.5, "Pt": -1.2, "Ge": 0.29}, "charges_of_unlike_sites_e": {"Pt1": -0.98, "Pt2": -1.31, "Ge1": 0.36, "Ge2": 0.37, "Ge3": 0.22}, "mean_basin_volumes_Å3": {"Ca": 13.7, "Pd": 19.9, "Pt": 24.8, "Ge": 16.5}}, "structure": {"cell": {"a": 4.313, "c": 10.093}, "sites": [["Ca", "2g", 0, 0.5, 0.2527], ["Pd", "1a", 0, 0, 0], ["Pt", "1b", 0.5, 0.5, 0], ["Pt", "2g", 0, 0.5, 0.6271], ["Ge", "1c", 0.5, 0.5, 0.5], ["Ge", "1d", 0, 0, 0.5], ["Ge", "2g", 0, 0.5, 0.8712]], "relaxed_in": "r²SCAN", "starting_structure": "a calculated one from the Alexandria database"}, "ground_state": {"method": "r²SCAN", "program": "our DFT code", "energy_above_hull_meV_per_atom": 0, "magnetic_order": "none"}, "run_times": {"this_property": ["Our DFT code, r²SCAN single point with Bader charges (10 atoms, 486 k-points): 42 s on 4 vCPUs (AMD EPYC)."]}}